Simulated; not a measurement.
{"formula": "MnRhAs2", "space_group": "Pmc2_1", "property": "magnetic moments under pressure", "method": {"name": "r²SCAN, from cells of slightly less and more volume with the shape and atoms relaxed, at 0 K", "program": "dft", "known_error": "In our tests of r²SCAN on three strongly magnetic metals, the net moment's fall with pressure was within 12% of the measured one in two of them, but three times too small in YFe₂, and in 29 crystals whose d ln m/d ln V was 1 or more, another meta-GGA found no magnetic order in half, and typically differed by a factor of two in the rest."}, "notes": ["The remaining notes are on the crystal's structure and ground state.", "r²SCAN can give a metal moments that are too large, or that the real one lacks, and can choose the wrong order."], "values": {"log_moment_slope_with_log_volume": 1.22, "hydrostatic_bulk_modulus_GPa": 91.8}, "structure": {"cell": {"a": 3.623, "b": 6.198, "c": 5.664}, "sites": [["Mn", "2a", 0, 0.0422, 0], ["Rh", "2b", 0.5, 0.4526, 0.0107], ["As", "2a", 0, 0.3363, 0.2992], ["As", "2b", 0.5, 0.1674, 0.7104]], "relaxed_in": "r²SCAN", "starting_structure": "a calculated one from the Open Quantum Materials Database"}, "ground_state": {"method": "r²SCAN", "program": "dft", "energy_above_hull_meV_per_atom": 74, "magnetic_order": "antiferromagnetic"}, "notes_on_the_results": {"notes": ["With 2% less and more volume (steps of 0.02 in ln V), and the shape and atoms relaxed, in the same magnetic order, the pressure changes by +1.92 and −1.75 GPa, which is a bulk modulus of 91.8 GPa. Each 1% of volume changes a by 0.40%, b by 0.32% and c by 0.28%.", "The integral of the spin density's size, which is 0.99 μB per atom, changes by −2.56% when squeezed and by +2.33% when stretched, so d ln m/d ln V is 1.22."]}, "run_times": {"this_property": ["r²SCAN relaxation in a fixed cell, 6 runs (16 atoms, 360 k-points, spin-polarised): from 56 s (3 steps) to 2.0 min (4 steps) on 16 vCPUs (Intel Xeon), summing to 7.8 min."]}}